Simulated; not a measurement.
{"formula": "AgCu2InF8", "space_group": "I-4", "property": "surface energy and band edges", "of": {"face": "(0 0 1)", "terminations": ["2 F, with AgCu at 0.71 Å beneath it as cut", "2 F, with CuIn at 0.56 Å beneath it as cut"]}, "method": {"name": "r²SCAN on a slab", "program": "dft"}, "notes": ["The cut breaks 6.8 Ag–F (2.57 Å) and 6.8 In–F (2.26 Å) bonds per nm², for the two new faces together.", "The slab's two sides differ, so its energy and stress are their means, and any pair of numbers is in the order of the terminations.", "The slab is bare and stoichiometric. A learned potential (PET-OMat) chose its cut.", "The remaining notes are on the crystal's structure and ground state.", "r²SCAN can choose the wrong magnetic order, or give one to a crystal that really has none."], "caution": "Some of these results are doubtful; see the notes after them.", "values": {"mean_surface_energy_J_per_m2": null, "ionisation_energy_eV": null, "electron_affinity_eV": null}, "structure": {"cell": {"a": 5.406, "c": 10.274}, "sites": [["Ag", "2a", 0, 0, 0], ["Cu", "2b", 0, 0, 0.5], ["Cu", "2c", 0, 0.5, 0.25], ["In", "2d", 0, 0.5, 0.75], ["F", "8g", 0.1277, 0.3004, 0.5689], ["F", "8g", 0.1917, 0.7744, 0.1952]], "relaxed_in": "r²SCAN", "starting_structure": "a calculated one from the Alexandria database", "slab": {"atoms": 36, "thickness_A": 15.4, "surface_cell": {"a": 5.41, "b": 5.41, "gamma": 90.0}}}, "ground_state": {"method": "r²SCAN", "program": "dft", "energy_above_hull_meV_per_atom": 87, "magnetic_order": "ferromagnetic", "kind_of_order_is_decided_in_this_method": false}, "notes_on_the_results": {"notes": ["As cut, the slab seems to have an electric field inside, from a polar cut or from charge that passes between its sides, and it wasn't relaxed. Another termination of this face needn't have one. Such a field tilts a slab's levels, and makes its energy depend on its thickness. So its figures are unreliable, and none is given as a value.", "The remaining notes are on the crystal's structure and ground state.", "The magnetic order is undecided, since the lowest states are too close to rank with confidence.", "Without a U, the gap in r²SCAN of a compound with moments on an open d shell can be several times too narrow."], "on_the_method": {"known_error": "None applies, since it gives no value."}}, "run_times": {"this_property": ["The learned potential PET-OMat, first guess at the structure, which DFT may not use (12 atoms): 8 s on 4 vCPUs (AMD EPYC).", "The learned potential PET-OMat, screening and relaxations of candidate slabs, 4 runs (at most 96 atoms): from 1.7 min (1 face) to 8.4 min (12 faces) on 16 vCPUs (AMD EPYC), summing to 15 min.", "r²SCAN single point, 31 runs (spin-polarised): from 23 s (12 atoms, 216 k-points) to 31 min (120 atoms, 50 k-points, cell with vacuum) on 16 vCPUs, summing to 4.3 h.", "r²SCAN single point, 3 runs (12 atoms, spin-polarised): from 69 s (220 k-points) to 74 s (252 k-points) on 4 vCPUs (Intel Xeon), summing to 3.5 min.", "r²SCAN single point (144 atoms, 40 k-points, spin-polarised, cell with vacuum): 22 min on 32 vCPUs (Intel Xeon).", "r²SCAN relaxation in a fixed cell, 12 runs (spin-polarised, cell with vacuum): from 99 s (48 atoms, 12 k-points, 7 steps) to 29 min (108 atoms, 21 k-points, 14 steps) on 16 vCPUs, summing to 1.7 h.", "r²SCAN relaxation in a fixed cell (120 atoms, 28 k-points, spin-polarised, cell with vacuum, 14 steps): 47 min on 32 vCPUs (Intel Xeon).", "r²SCAN single point with band energies, 3 runs (spin-polarised, cell with vacuum): from 4.9 min (72 atoms, 20 k-points, bands at 20 k-points) to 44 min (120 atoms, 50 k-points, bands at 22 k-points) on 16 vCPUs (Intel Xeon), summing to 69 min.", "r²SCAN single point with band energies, 2 runs (12 atoms, bands at 1 k-point, spin-polarised): 11 s (4×4×4 k-mesh) and 18 s (128 k-points) on 4 vCPUs (Intel Xeon).", "HSE06 single point with band energies (12 atoms, 4×4×4 k-mesh, bands at 3 k-points, spin-polarised): 54 s on 16 vCPUs (AMD EPYC).", "Together these used 156 vCPU-hours.", "These runs were for 7 cuts of its faces together."]}}